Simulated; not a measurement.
{"formula": "Ca2(SO3)2·H2O", "space_group": "Pbcn", "property": "relaxed structure and formation energy", "method": {"name": "r²SCAN", "program": "dft", "known_error": "On oxides and halides in our tests, it missed measured formation enthalpies by 0.07 eV per atom and volumes by 1% on average. Its competing phases and elements may have used any of our builds. Put on one zero, their energies agreed within 0.13 meV per atom in nine of ten, but about one magnetic run in fifty ended in another state."}, "notes": ["The hull is built from a list of measured and predicted phases of these elements, in the same method. Most of those were relaxed by a learned potential and then loosely by DFT, which in a few left the potential's cell as it was.", "A label such as O1 counts that element's sites, in the structure's order.", "The formation energy is relative to fcc Ca, H₂ molecules, orthorhombic S₈ and O₂ molecules.", "Our list of phases has no other structure of this formula, so none was compared.", "The gap in r²SCAN is typically 20 to 30% too narrow, by our tests."], "structure": {"cell": {"a": 10.741, "b": 6.376, "c": 9.866}, "sites": [["Ca", "8d", 0.1442, 0.0204, 0.1295], ["H", "8d", 0.0463, 0.3576, 0.309], ["S", "8d", 0.1302, 0.3347, 0.8818], ["O", "4c", 0, 0.2612, 0.25], ["O", "8d", 0.0506, 0.1377, 0.9022], ["O", "8d", 0.2105, 0.283, 0.7587], ["O", "8d", 0.2164, 0.327, 0.0043]], "relaxed_in": "r²SCAN", "before_relaxation": {"source": "a measured one from the Crystallography Open Database", "space_group": "Pbcn", "cell": {"a": 10.663, "b": 6.484, "c": 9.812}, "sites": [["Ca", "8d", 0.1459, 0.0134, 0.1318], ["H", "8d", 0.0626, 0.3425, 0.2066], ["S", "8d", 0.1287, 0.3309, 0.8847], ["O", "4c", 0, 0.2562, 0.25], ["O", "8d", 0.0517, 0.1335, 0.9008], ["O", "8d", 0.2099, 0.2899, 0.7607], ["O", "8d", 0.2147, 0.3189, 0.0067]]}}, "values": {"formation_energy_eV_per_atom": -2.024, "energy_above_hull_meV_per_atom": 62, "cohesive_energy_eV_per_atom": 4.69, "band_gap_eV": 5.66, "gap_is_direct": false, "least_direct_gap_eV": 5.8, "density_g_per_cm3": 2.54, "volume_Å3_per_atom": 12.99, "magnetic_order": "none", "dimensions_of_bonding": 3, "is_polar": false, "nearest_neighbours_Å": {"H–O": 0.98, "S–O": 1.52, "Ca–O": 2.3}, "neighbours": {"Ca": "7 O at 2.30 to 2.57 Å [1 more O at 3.04 Å]", "H": "1 O at 0.98 Å, facing 1 S at 2.28 Å (O–H···S 158°)", "S": "3 O (1 at 1.52 and 2 at 1.53 Å)", "O1": "2 H at 0.98 Å (102° apart) and 2 Ca at 2.48 Å (Ca–O–Ca 104°)", "O2, O3 and O4": "1 S at 1.52 to 1.53 Å and 2 Ca at 2.30 to 2.57 Å"}, "shortest_distances_of_other_pairs_Å": {"Ca–Ca": 3.91}, "lowest_mixture_of_other_formulas": [{"formula": "CaSO4", "space_group": "Cmcm", "share_of_atoms": 0.692, "formation_energy_eV_per_atom": -2.392, "structure_is_from": "the Materials Project"}, {"formula": "H2O", "space_group": "Cmc2_1", "share_of_atoms": 0.231, "formation_energy_eV_per_atom": -1.045, "structure_is_from": "the Materials Project"}, {"formula": "CaS", "space_group": "Fm-3m", "share_of_atoms": 0.077, "formation_energy_eV_per_atom": -2.461, "structure_is_from": "the Materials Project"}], "energy_above_that_mixture_meV_per_atom": 62}, "measured": ["The calculation began from the structure of COD 9009798 (Schröpfer, Zeitschrift für anorganische und allgemeine Chemie, 1973, doi:10.1002/zaac.19734010102).", "Measured: volume 13.05 Å³/atom (diffraction)."], "notes_on_the_results": {"notes": ["DFT reaches this structure both by itself and after a learned potential has taken the relaxation's first steps. No distortion of lower symmetry was looked for, except any that an order of spins or orbitals brings, so the crystal may be unstable against one.", "Through its 7 O, Ca shares edges with 3 Ca and 1 S, and corners with 1 Ca and 4 S. Through its 3 O, S shares an edge with 1 Ca, and corners with 4 Ca.", "The relaxed crystal is itself among the listed phases, one from the Materials Project, and the Materials Project or the COD lists a sample in its space group.", "No moments survive from a start with parallel spins.", "The band gap is indirect, from a point near k = (0, 0, 0.33) to the zone-boundary point k = (0, 0.5, 0). The least direct gap lies at a point near k = (0, 0.43, 0). Here k is in the reciprocal axes of the conventional cell."]}, "run_times": {"relaxation_and_ground_state": ["The learned potential PET-MAD, first guess at the structure, which DFT may not use (52 atoms): 22 s on 4 vCPUs (AMD EPYC).", "r²SCAN single point, 3 runs (52 atoms): from 14 s (60 k-points) to 17 s (16 k-points, spin-polarised) on 16 vCPUs (AMD EPYC), summing to 48 s.", "r²SCAN relaxation, 2 runs (52 atoms): 26 s (16 k-points, 8 steps) and 31 s (12 k-points, 12 steps) on 16 vCPUs (AMD EPYC).", "r²SCAN single point with band energies, 3 runs (52 atoms, 16 k-points): from 13 s (bands at 7 k-points) to 45 s (bands at 55 k-points) on 16 vCPUs (AMD EPYC), summing to 75 s.", "Together these used 49 vCPU-minutes."]}}